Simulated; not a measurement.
{"formula": "CuBSe2", "space_group": "Pna2_1", "property": "point defect", "of": {"defect": "Se on B's site"}, "method": {"name": "r²SCAN supercell at one k-point, searched from several starting structures in PBEsol, corrected for its size, and set against HSE06's band edges", "program": "VASP 6.6.1, with our DFT code for the band edges and the permittivity, and pydefect 0.10.1 for the correction"}, "notes": ["Charges from +3 to −3 were calculated, in a supercell of 64 atoms whose images lie 11.3 Å apart. There, at one mean-value k-point, away from Γ, VASP relaxed 29 defect structures with PBEsol, and then, with r²SCAN, the best at each charge that the defect held. A relaxation stops, often at its first step in the second functional, once it is predicted to gain under 4 meV more in the first or 8 meV in the second, and that gain is counted. One that runs out of steps may have up to 50 meV left. The size correction (after Kumagai and Oba) uses a static permittivity of 9.3 to 9.8 by axis.", "The remaining notes are on the crystal's structure and ground state.", "r²SCAN puts Cu's and Ag's filled d levels too high, so such a compound's gap is typically 0.6 to 1.1 eV too narrow, and can close."], "caution": "Some of these results are doubtful; see the notes after them.", "values": {"host_band_gap_eV": 2.6, "stable_charges": [1, 0, -1, -2, -3], "transition_levels": [{"charges": "+1/0", "above_valence_band_eV": 0.5, "below_conduction_band_eV": 2.11}, {"charges": "0/-1", "above_valence_band_eV": 0.84, "below_conduction_band_eV": 1.76}, {"charges": "-1/-2", "above_valence_band_eV": 1.86, "below_conduction_band_eV": 0.75}, {"charges": "-2/-3", "above_valence_band_eV": 1.94, "below_conduction_band_eV": 0.67}], "formation_energy_with_fermi_level_at_valence_band_top_eV": {"+1": 2.02, "0": 2.51, "-1": 3.36, "-2": 5.21, "-3": 7.15}, "formation_energy_with_fermi_level_in_mid_gap_eV": 2.06, "growth_for_these_energies": {"favours_the_defect": "most", "chemical_potentials_from_elements_at_0_K_eV": {"Se": -0.11, "B": -0.37}, "in_equilibrium_with": ["the phases into which the crystal would decompose, in its place", "solid BSe from our own calculations", "solid BSe₂ from the Materials Project"]}, "opposite_growth": {"chemical_potentials_from_elements_at_0_K_eV": {"Se": -0.31, "B": -0.16}, "in_equilibrium_with": ["the phases into which the crystal would decompose, in its place", "solid BSe from our own calculations", "solid B₇Se₃ from our own calculations"], "adds_to_formation_energy_eV": 0.41}, "unpaired_electrons": {"+1": 0, "0": 1, "-1": 0, "-2": 1, "-3": 0}, "capture_of_a_carrier": {"charge_before": 0, "captures": "electron", "zero_phonon_line_eV": 1.76, "relaxation_energy_eV": 0.26, "mean_phonon_energy_meV": 36, "huang_rhys_factor": null, "classical_barrier_to_nonradiative_capture_eV": 2.16, "emission_peak_if_radiative_eV": 1.5, "emission_width_at_300_K_eV": 0.29}}, "structure": {"cell": {"a": 6.137, "b": 7.381, "c": 5.986}, "sites": [["Cu", "4a", 0.0876, 0.1257, 0], ["B", "4a", 0.0647, 0.6266, 0.0084], ["Se", "4a", 0.0577, 0.6044, 0.6558], ["Se", "4a", 0.1072, 0.144, 0.607]], "relaxed_in": "r²SCAN", "starting_structure": "a calculated one from the Alexandria database"}, "ground_state": {"method": "r²SCAN", "program": "our DFT code", "energy_above_hull_meV_per_atom": 44, "magnetic_order": "none"}, "notes_on_the_results": {"notes": ["Aligned by the mean electrostatic potential, HSE06's valence-band top lies 0.55 eV below r²SCAN's, and its conduction-band bottom 0.19 eV above r²SCAN's, whose gap is 1.86 eV with the supercell's settings. Unless it is said below, a deep level stays put while those edges move, so its depth changes by that edge's shift.", "At a charge of +1, it has 4 Se at 2.47 to 2.58 Å, where B had 4 Se at 2.06 to 2.12 Å. At a charge of 0, with one unpaired electron and 57% of the atoms' spin on two Se, it has 4 Se at 2.42 to 2.87 Å, where B had 4 Se at 2.06 to 2.12 Å, and lies 0.7 Å off the site. At a charge of −1, it has 3 Se at 2.36 to 2.54 Å, where B had 4 Se at 2.06 to 2.12 Å (of which 1 Se is now 3.05 Å away), and lies 0.9 Å off the site, and 2 Se atoms have moved 0.6 to 0.7 Å away from the defect's site. At a charge of −2, with one unpaired electron and 51% of the atoms' spin on one Se and one Cu, it has 2 Se at 2.36 to 2.49 Å and 1 Cu at 2.44 Å, where B had 4 Se at 2.06 to 2.12 Å (of which 2 Se are now 3.00 to 3.08 Å away), and lies 1.2 Å off the site, and 2 Se atoms have moved 0.7 to 0.8 Å away from the defect's site. At a charge of −3, it has 2 Se at 2.31 to 2.68 Å and 2 Cu at 2.44 to 2.50 Å, where B had 4 Se at 2.06 to 2.12 Å (of which 2 Se are now 3.15 to 3.28 Å away), and lies 1.6 Å off the site, and one Se atom has moved 1.3 Å away from the defect's site, and two Se have formed a bond of 2.73 Å.", "These energies put the crystal 44 meV per atom above its competing phases of other formulas, so it is taken as level with them, which narrows the chemical potentials' range or fixes them.", "At a charge of 0 the defect can capture an electron from the conduction-band bottom, which frees 1.76 eV. The atoms then move, by 5.0 amu^½ Å in mass-weighted distance, and give 0.26 eV to phonons, so the emission peaks at 1.50 eV. By the forces that set off that motion, the phonons' mean energy is 36 meV, and so the Huang–Rhys factor is 7.3. That makes the band 0.23 eV wide at half its height in the cold, and 0.29 eV at 300 K. The two states' parabolas cross 2.2 eV up, which is the classical barrier to capture without light. Any error in HSE06's gap passes into these energies. Stiff modes rule the phonons' mean energy, and far softer ones the atoms' motion, so that Huang–Rhys factor can't be trusted. In our tests in GaN, this method's emission peaks were 0.15 to 0.9 eV too low.", "With the Fermi level less than 0.22 eV below the conduction-band bottom its energy is below zero, so it would form until it had pushed the Fermi level back. The supercell's shape and volume were held, and the strain around this Se reaches its images, so the formation energies may be too high or too low.", "The level (+1/0) lies inside r²SCAN's own valence band, and would leave the gap if it moved with that edge to HSE06's. The charge −2 is stable by only 0.04 eV, which is within this method's error, so it may not be stable at all. Only the nearest neighbours are listed, so longer bonds may be left out. HSE06 often makes so wide a gap too narrow, by a few tenths of an eV or, in the widest, by over 2 eV, so levels may lie further from one edge or both than is given, and one just inside the true gap may be missed. The edges' error also passes into the formation energies of charged states, and of those with a shallow or localised carrier.", "Another form of this crystal is 2 meV per atom lower, so this one may be unstable to a distortion that this supercell can't hold."], "on_the_method": {"known_error": "This sort of defect wasn't checked systematically, but donors' levels deeper than 0.1 eV were 0.4 eV from measured ones on average, and anion vacancies' 0.6 eV; formation energies were 0.5 eV off for Schottky and Frenkel pairs, nearly all in halides, and a like calculation of neutral oxygen vacancies was 0.8 eV off."}}, "run_times": {"this_property": ["Our DFT code, r²SCAN single point (16 atoms, 36 k-points): 13 s on 4 vCPUs (AMD EPYC).", "Our DFT code, HSE06 single point with band energies (16 atoms, 32 k-points, bands at 4 k-points): 2.3 min on 16 vCPUs (AMD EPYC).", "Our DFT code, r²SCAN single point with band energies (16 atoms, 64 k-points, bands at 4 k-points): 21 s on 4 vCPUs (AMD EPYC).", "Our DFT code, r²SCAN DFPT Γ-point phonons, permittivity and Born charges with their ground state (16 atoms, 72 k-points, further k-points of its own for the field's response): 2.1 min on 16 vCPUs (AMD EPYC).", "pydefect, finite-size charge corrections, 35 runs: 2 to 3 s each on 4 vCPUs (AMD EPYC), summing to 76 s.", "Its runs, timed or not, include those on the perfect crystal, and any on an element, but not those behind its hull of competing phases."]}}